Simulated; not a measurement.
{"formula": "Sr6ON2F3", "space_group": "C2/m", "property": "magnetic moments under pressure", "method": {"name": "r²SCAN, from cells of slightly less and more volume with the shape and atoms relaxed, at 0 K", "program": "dft", "known_error": "In our tests of r²SCAN on three strongly magnetic metals, the net moment's fall with pressure was within 12% of the measured one in two of them, but three times too small in YFe₂, and in 29 crystals whose d ln m/d ln V was 1 or more, another meta-GGA found no magnetic order in half, and typically differed by a factor of two in the rest."}, "notes": ["The remaining notes are on the crystal's structure and ground state.", "Without a U, r²SCAN can turn an insulating oxide or halide with moments into a metal.", "r²SCAN can give a metal moments that are too large, or that the real one lacks, and can choose the wrong order."], "caution": "The crystal's structure or ground state is in some doubt; see the notes after the results.", "values": {"log_moment_slope_with_log_volume": -0.05, "hydrostatic_bulk_modulus_GPa": 55.0}, "structure": {"cell": {"a": 6.389, "b": 11.588, "c": 6.483, "beta": 104.13}, "sites": [["Sr", "4i", 0.2858, 0, 0.7849], ["Sr", "8j", 0.2197, 0.1667, 0.2279], ["O", "2a", 0, 0, 0], ["N", "4g", 0, 0.3338, 0], ["F", "2d", 0, 0.5, 0.5], ["F", "4h", 0, 0.2299, 0.5]], "relaxed_in": "r²SCAN", "starting_structure": "a calculated one from the Alexandria database"}, "ground_state": {"method": "r²SCAN", "program": "dft", "energy_above_hull_meV_per_atom": 76, "magnetic_order": "ferromagnetic", "kind_of_order_is_decided_in_this_method": false}, "notes_on_the_results": {"notes": ["With 2% less and more volume (steps of 0.02 in ln V), and the shape and atoms relaxed, in the same magnetic order, the pressure changes by +1.15 and −1.05 GPa, which is a bulk modulus of 55.0 GPa. Each 1% of volume changes a by 0.23%, b by 0.41% and c by 0.28%, and the angles too.", "The integral of the spin density's size, which is 0.08 μB per atom, changes by +0.11% when squeezed and by −0.09% when stretched, so d ln m/d ln V is −0.05. The net moment changes by +0.001 and −0.001 μB per formula unit.", "The remaining notes are on the crystal's structure and ground state.", "The magnetic order is undecided, since a rougher run with opposed spins, which are slight within the atomic spheres, ended near or below parallel spins and wasn't followed up."]}, "run_times": {"this_property": ["r²SCAN relaxation in a fixed cell, 9 runs (12 atoms, 432 k-points, spin-polarised): from 24 s (1 step) to 61 s (4 steps) on 16 vCPUs (AMD EPYC), summing to 6.0 min."]}}